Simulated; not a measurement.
{"material": "amorphous Si₅₈C₄₂ at 2.380 g/cm³", "family": "covalent amorphous films", "design": {"base": "Si", "second": "C", "second_percent": 42, "third": null, "third_percent": 0, "fourth": null, "fourth_percent": 0, "packing": 94}, "nominal_atomic_percent": {"C": 42.0, "Si": 58.0}, "method": "One cell of this glass, which learned potentials quenched from the melt and DFT then relaxed. One cell's values scatter about the glass's. Springs hindered gas molecules from forming while it was hot, and where there is Si they also hinder any O from bonding to C or H. The density is an input. So fast a quench leaves far more dangling bonds than a real film has, and the composition may really crystallise or unmix. VASP then calculated the cells in r²SCAN+rVV10 at one k-point, without spin. A cell counts as relaxed if no force is over 0.15 eV/Å. A learned potential proposes how the ions follow a strain or a field, and directions in which it slides are pinned. That can leave one cell's modulus a fifth too high. The moduli are Voigt's averages, an upper bound. Neighbours are counted within 0.4 Å of the sum of their covalent radii but not across four-membered rings, and their means are over the atoms other than hydrogen. The mean bond length averages each kind of bond's median, and leaves out bonds to hydrogen. The formation energy is from the elements' crystals and molecules, whose runs had their own cutoff and k-meshes, with no correction. The electrons' responses are plain r²SCAN's. The spectrum is of independent electrons on a finer mesh, with the empty bands raised by HSE06's shift. The index is at 633 nm, from ε∞ in a finite field, with that spectrum's dispersion. A defect's absorption can pull a cell's index below √ε∞.", "check_against_measurements": {"summary": "Against measurements on deposited films, at their measured densities, this method's mean error, and its root-mean-square error in a change, were: Young's modulus 15% high and 31% (9 cases, and 4 with no value); index 31% high and 76% (10 cases, and 7 with no value); dielectric constant κ 4% low and 23% (13 cases, and 1 with no value). Over amorphous materials of all sorts, they were 1% high and 2% for 50 bond lengths, and 1% high and 13% for 53 coordination numbers. The index did no better than predicting no change. No formation energy or thermal conductivity was compared.", "properties": {"Young's modulus": {"bar": "missed, with an error in a change of 31%, against a bar of 22% and 143% for predicting no change", "least_change_taken_as_resolved": "37%"}, "dielectric constant κ": {"bar": "missed, with an error in a change of 23%, against a bar of 15% and 40% for predicting no change", "least_change_taken_as_resolved": "27%"}, "mean bond length": {"bar": "missed, with an error in a change of 2.7% among films, against a bar of 2% and 22% for predicting no change", "least_change_taken_as_resolved": "4%"}, "mean coordination number": {"bar": "missed, with an error in a change of 13% (15% among films), against a bar of 10% and 69% for predicting no change", "least_change_taken_as_resolved": "17%"}}, "failed": {"refractive index": "an error in a change of 76%, against a bar of 3.5% and 18% for predicting no change"}}, "atoms_in_the_cell": {"C": 42, "Si": 58}, "density_g_per_cm3": 2.38, "youngs_modulus_gpa": 171.448, "mean_coordination": 3.8, "mean_bond_length_angstrom": 1.995, "formation_energy_ev_per_atom": 0.299, "pressure_gpa": -9.07, "bulk_modulus_gpa": 80.581, "shear_modulus_gpa": 74.843, "failures": [], "structure_from_the_learned_potential": {"cubic_cell_side_angstrom": 11.418, "positions_angstrom": {"C": [[8.002, 3.41, 10.211], [6.722, 5.75, 9.45], [0.392, 8.8, 8.334], [8.424, 0.19, 4.03], [0.463, 10.168, 5.555], [8.792, 9.023, 4.051], [11.247, 11.312, 2.682], [3.589, 1.618, 1.174], [10.456, 4.5, 11.393], [1.037, 4.476, 9.616], [9.312, 10.338, 6.971], [0.63, 1.946, 0.082], [3.131, 2.454, 9.753], [8.226, 6.13, 4.121], [3.647, 5.144, 9.06], [8.713, 10.093, 1.172], [8.085, 4.763, 1.342], [5.527, 2.969, 8.469], [0.989, 10.537, 10.974], [6.602, 0.92, 1.727], [8.521, 8.526, 9.695], [10.182, 3.05, 8.272], [1.998, 4.762, 4.365], [10.691, 1.481, 5.577], [1.914, 7.371, 10.525], [1.705, 3.075, 6.919], [9.191, 1.758, 1.325], [2.318, 11.163, 10.458], [1.962, 4.65, 1.214], [10.719, 7.503, 5.698], [5.371, 0.482, 10.327], [9.951, 5.962, 8.348], [9.726, 7.526, 1.36], [0.513, 0.497, 8.296], [5.227, 3.65, 0.206], [8.107, 3.066, 4.024], [11.353, 2.976, 2.958], [7.788, 4.352, 6.836], [7.955, 7.584, 6.833], [10.665, 4.518, 5.593], [10.988, 5.833, 2.881], [1.485, 6.196, 7.265]], "Si": [[10.402, 3.001, 4.482], [2.347, 11.335, 8.543], [1.054, 10.248, 1.584], [7.065, 4.05, 8.633], [2.292, 3.602, 8.604], [9.616, 4.474, 7.147], [4.437, 3.739, 9.903], [0.422, 8.825, 10.262], [10.191, 6.028, 4.584], [8.996, 1.976, 9.377], [7.067, 9.086, 1.438], [5.201, 2.706, 6.659], [7.991, 1.604, 2.872], [1.173, 4.684, 6.02], [7.481, 2.745, 5.802], [0.912, 4.53, 2.887], [3.118, 2.261, 5.797], [6.889, 4.616, 11.203], [11.277, 7.122, 7.48], [5.361, 1.683, 0.502], [0.774, 3.842, 11.362], [6.573, 8.97, 6.717], [9.866, 5.699, 1.297], [0.091, 2.023, 7.276], [0.156, 7.64, 2.252], [3.487, 11.169, 1.796], [7.293, 6.1, 5.886], [3.626, 3.538, 1.567], [7.211, 10.142, 4.388], [7.285, 0.292, 9.801], [10.637, 4.595, 9.468], [1.771, 6.536, 0.783], [9.009, 3.382, 0.383], [2.006, 5.98, 9.174], [5.774, 10.786, 2.488], [8.392, 7.667, 2.872], [5.046, 7.121, 6.515], [8.121, 0.349, 0.587], [7.922, 4.626, 3.142], [11.273, 0.684, 10.174], [2.326, 9.061, 7.98], [3.475, 3.829, 4.058], [9.492, 8.751, 11.324], [2.394, 1.49, 11.144], [11.043, 1.64, 1.768], [2.583, 7.46, 6.287], [9.248, 8.654, 5.868], [9.48, 10.432, 2.933], [9.002, 0.588, 5.821], [0.735, 8.449, 4.877], [8.328, 6.993, 8.697], [4.037, 10.456, 10.963], [8.049, 9.884, 8.5], [0.178, 0.149, 4.545], [4.992, 6.441, 8.852], [3.605, 8.262, 9.874], [11.217, 10.338, 7.347], [4.429, 1.365, 8.955]]}}, "structure_relaxed_by_dft": {"cubic_cell_side_angstrom": 11.418, "positions_angstrom": {"C": [[8.024, 3.424, 10.187], [6.724, 5.754, 9.461], [0.368, 8.789, 8.353], [8.41, 0.2, 4.005], [0.491, 10.173, 5.567], [8.833, 9.027, 4.047], [11.247, 11.309, 2.685], [3.601, 1.621, 1.171], [10.478, 4.519, 11.411], [1.024, 4.436, 9.619], [9.292, 10.329, 6.961], [0.639, 1.932, 0.099], [3.126, 2.448, 9.752], [8.235, 6.136, 4.126], [3.633, 5.152, 9.057], [8.737, 10.12, 1.169], [8.077, 4.785, 1.333], [5.508, 3.0, 8.416], [0.982, 10.533, 10.963], [6.609, 0.937, 1.7], [8.487, 8.533, 9.722], [10.161, 3.025, 8.267], [2.023, 4.768, 4.384], [10.676, 1.471, 5.58], [1.883, 7.352, 10.534], [1.672, 3.056, 6.912], [9.21, 1.778, 1.309], [2.325, 11.168, 10.432], [1.975, 4.634, 1.232], [10.717, 7.504, 5.717], [5.378, 0.493, 10.305], [9.936, 5.951, 8.357], [9.765, 7.548, 1.365], [0.504, 0.491, 8.29], [5.241, 3.655, 0.19], [8.208, 3.071, 4.028], [11.4, 2.944, 2.999], [7.77, 4.358, 6.817], [7.929, 7.59, 6.838], [10.661, 4.509, 5.61], [10.987, 5.842, 2.905], [1.469, 6.187, 7.295]], "Si": [[10.378, 2.992, 4.493], [2.34, 11.332, 8.519], [1.007, 10.19, 1.556], [7.072, 4.057, 8.623], [2.278, 3.578, 8.587], [9.601, 4.465, 7.153], [4.414, 3.742, 9.896], [0.413, 8.829, 10.278], [10.201, 6.017, 4.605], [8.989, 1.962, 9.361], [7.134, 9.11, 1.509], [5.155, 2.759, 6.607], [8.003, 1.625, 2.851], [1.159, 4.68, 6.053], [7.49, 2.738, 5.79], [0.91, 4.52, 2.915], [3.049, 2.224, 5.759], [6.9, 4.62, 11.175], [11.258, 7.112, 7.494], [5.364, 1.696, 0.47], [0.786, 3.819, 11.369], [6.547, 8.957, 6.747], [9.878, 5.718, 1.321], [0.072, 2.008, 7.268], [0.212, 7.695, 2.309], [3.451, 11.171, 1.791], [7.275, 6.099, 5.881], [3.648, 3.543, 1.542], [7.228, 10.141, 4.355], [7.279, 0.286, 9.793], [10.617, 4.583, 9.483], [1.736, 6.508, 0.794], [9.016, 3.407, 0.376], [1.98, 5.949, 9.181], [5.747, 10.799, 2.431], [8.453, 7.648, 2.889], [5.023, 7.117, 6.509], [8.143, 0.374, 0.576], [7.989, 4.629, 3.141], [11.286, 0.679, 10.175], [2.301, 9.058, 7.986], [3.533, 3.876, 4.081], [9.512, 8.757, 11.323], [2.4, 1.491, 11.146], [11.065, 1.638, 1.785], [2.564, 7.459, 6.292], [9.243, 8.649, 5.874], [9.508, 10.454, 2.954], [9.002, 0.575, 5.807], [0.742, 8.444, 4.872], [8.318, 6.982, 8.715], [4.036, 10.466, 10.961], [8.026, 9.891, 8.507], [0.212, 0.164, 4.554], [4.991, 6.45, 8.845], [3.585, 8.259, 9.88], [11.209, 10.331, 7.348], [4.395, 1.348, 8.932]]}}, "run_times": ["melt and quenches on learned NEPs in LAMMPS, and an anneal on PET-MAD-S 1.6, 6 runs (100 atoms): 2,795 to 4,989 s each on 4 vCPUs (AMD EPYC, Intel Xeon).", "r²SCAN+rVV10 relaxation in VASP, 6 runs (100 atoms): 282 to 886 s each on 16 vCPUs (AMD EPYC, Intel Xeon).", "r²SCAN response to a field in VASP, with no result, 2 runs: 85 to 86 s each on 16 vCPUs (AMD EPYC).", "r²SCAN+rVV10 elastic constants in VASP, 6 runs (100 atoms): 726 to 980 s each on 16 vCPUs (AMD EPYC, Intel Xeon).", "HSE06 levels in VASP, 4 runs (100 atoms): 106 to 663 s each on 16 vCPUs (AMD EPYC).", "r²SCAN optical spectrum in VASP, 4 runs (100 atoms): 287 to 755 s each on 16 vCPUs (AMD EPYC, Intel Xeon).", "r²SCAN response to a field in VASP, 2 runs (100 atoms): 2,360 to 3,613 s each on 16 vCPUs (AMD EPYC).", "r²SCAN+rVV10 force constants in VASP, 2 runs (100 atoms): 511 to 527 s each on 16 vCPUs (Intel Xeon)."]}